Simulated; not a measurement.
{"formula": "HfZr3O8", "space_group": "I-42m", "property": "infrared spectrum", "method": {"name": "r²SCAN, from the harmonic vibrations at Γ and the Born charges", "program": "dft", "known_error": "In our tests of r²SCAN on 200 measured infrared and Raman lines of 41 crystals, half of the frequencies were within 1.6% and nine in ten within 7%, soft ones worst, but no intensity was compared with a measurement."}, "notes": ["By symmetry, the optical modes are 4A1 + 3B1, seen in Raman spectra alone; 6B2 + 9E, seen in both Raman and infrared spectra; and 2A2, seen in neither.", "The lines are at their harmonic, transverse frequencies. Stability away from Γ wasn't calculated. Intensities are areas, averaged over directions and for a mole of the formula as it's written. A relative one has the largest as 100, and is null where symmetry forbids the line. Brackets give the direction of the field that is absorbed. Only the main shares of the kinetic energy are given. A line with no motion named may still stretch bonds.", "The values leave out spin–orbit coupling.", "The remaining notes are on the crystal's structure and ground state.", "The gap in r²SCAN is typically 20 to 30% too narrow, by our tests."], "values": {"infrared_active_lines": 15, "strongest_line_cm-1": 446, "its_intensity_km_per_mol": 7372, "total_intensity_km_per_mol": 14592, "highest_polar_longitudinal_frequency_cm-1": 740, "lines": [{"frequency_cm-1": 73, "symmetry": "B2 (∥ c)", "relative_intensity": 0, "raman_active": true, "kinetic_energy": "Hf 43%, Zr 35%, O 22%"}, {"frequency_cm-1": 90, "symmetry": "E (⊥ c)", "relative_intensity": 41, "raman_active": true, "kinetic_energy": "O 84%"}, {"frequency_cm-1": 102, "symmetry": "B1", "relative_intensity": null, "raman_active": true, "kinetic_energy": "Zr 76%, O 24%"}, {"frequency_cm-1": 126, "symmetry": "E (⊥ c)", "relative_intensity": 4, "raman_active": true, "kinetic_energy": "Zr 66%, Hf 27%"}, {"frequency_cm-1": 141, "symmetry": "A1", "relative_intensity": null, "raman_active": true, "kinetic_energy": "O 100%", "motion": "stretches Hf–O and Zr–O"}, {"frequency_cm-1": 157, "symmetry": "A2", "relative_intensity": null, "raman_active": false, "kinetic_energy": "O 100%", "motion": "stretches Zr–O"}, {"frequency_cm-1": 219, "symmetry": "E (⊥ c)", "relative_intensity": 0, "raman_active": true, "kinetic_energy": "Zr 65%, Hf 25%"}, {"frequency_cm-1": 249, "symmetry": "E (⊥ c)", "relative_intensity": 0, "raman_active": true, "kinetic_energy": "Zr 88%"}, {"frequency_cm-1": 275, "symmetry": "B2 (∥ c)", "relative_intensity": 0, "raman_active": true, "kinetic_energy": "O 43%, Zr 34%, Hf 23%"}, {"frequency_cm-1": 296, "symmetry": "B2 (∥ c)", "relative_intensity": 5, "raman_active": true, "kinetic_energy": "O 50%, Zr 50%"}, {"frequency_cm-1": 299, "symmetry": "B1", "relative_intensity": null, "raman_active": true, "kinetic_energy": "O 76%, Zr 24%"}, {"frequency_cm-1": 303, "symmetry": "A1", "relative_intensity": null, "raman_active": true, "kinetic_energy": "O 100%"}, {"frequency_cm-1": 333, "symmetry": "B2 (∥ c)", "relative_intensity": 46, "raman_active": true, "kinetic_energy": "O 72%, Zr 27%", "motion": "stretches Zr–O"}, {"frequency_cm-1": 442, "symmetry": "E (⊥ c)", "relative_intensity": 0, "raman_active": true, "kinetic_energy": "O 99%"}, {"frequency_cm-1": 446, "symmetry": "E (⊥ c)", "relative_intensity": 100, "raman_active": true, "kinetic_energy": "O 89%", "motion": "stretches Zr–O"}, {"frequency_cm-1": 469, "symmetry": "E (⊥ c)", "relative_intensity": 0, "raman_active": true, "kinetic_energy": "O 91%"}, {"frequency_cm-1": 482, "symmetry": "E (⊥ c)", "relative_intensity": 0, "raman_active": true, "kinetic_energy": "O 88%"}, {"frequency_cm-1": 598, "symmetry": "B2 (∥ c)", "relative_intensity": 0, "raman_active": true, "kinetic_energy": "O 92%"}, {"frequency_cm-1": 603, "symmetry": "B1", "relative_intensity": null, "raman_active": true, "kinetic_energy": "O 100%", "motion": "stretches Zr–O"}, {"frequency_cm-1": 610, "symmetry": "B2 (∥ c)", "relative_intensity": 0, "raman_active": true, "kinetic_energy": "O 99%", "motion": "stretches Hf–O and Zr–O"}, {"frequency_cm-1": 650, "symmetry": "A1", "relative_intensity": null, "raman_active": true, "kinetic_energy": "O 100%", "motion": "stretches Zr–O"}, {"frequency_cm-1": 652, "symmetry": "E (⊥ c)", "relative_intensity": 0, "raman_active": true, "kinetic_energy": "O 98%", "motion": "stretches Zr–O"}, {"frequency_cm-1": 706, "symmetry": "A2", "relative_intensity": null, "raman_active": false, "kinetic_energy": "O 100%", "motion": "stretches Zr–O"}, {"frequency_cm-1": 708, "symmetry": "A1", "relative_intensity": null, "raman_active": true, "kinetic_energy": "O 100%", "motion": "stretches Hf–O and Zr–O"}]}, "structure": {"cell": {"a": 5.084, "c": 10.444}, "sites": [["Hf", "2a", 0, 0, 0], ["Zr", "2b", 0, 0, 0.5], ["Zr", "4d", 0, 0.5, 0.25], ["O", "8i", 0.2487, 0.2487, 0.098], ["O", "8i", 0.2501, 0.2501, 0.8487]], "relaxed_in": "r²SCAN", "starting_structure": "an ordered model of a disordered alloy, made by putting other elements into a structure from the Materials Project or the Crystallography Open Database and relaxing it with the learned potential PET-OMat"}, "ground_state": {"method": "r²SCAN", "program": "dft", "energy_above_hull_meV_per_atom": 32, "magnetic_order": "none"}, "notes_on_the_results": {"notes": ["The Born charges, as means over directions and each element's atoms, are 5.34 for Hf, 5.41 for Zr and −2.70 for O."]}, "run_times": {"this_property": ["r²SCAN DFPT Γ-point phonons, permittivity and Born charges with their ground state (12 atoms, 75 k-points, 75-point k-mesh for the density and further k-points of its own for the field's response): 21 s on 16 vCPUs (AMD EPYC)."]}}